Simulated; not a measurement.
{"material": "amorphous SiO₂/largely crystalline HfO₂ with an oxide layer of 50% Be and 50% Ra", "family": "dipole layers between amorphous silica and largely crystalline hafnia", "design": {"dopant": "Ra", "codopant": "Be", "share": 50}, "added_cations_1e14_per_cm2": {"Be": 3.63, "Ra": 3.63}, "method": "Learned potentials made this structure. NEP89 quenched the two films, and PET-MAD relaxed them, and then, with every mass set to 25 u, melted the middle of the stack at 5000 K, held it at 3200 K for 4.5 ps, cooled it to 1400 K in 9 ps and then to 100 K, and relaxed it. r²SCAN at 500 eV (PAW, Γ point, dipole correction) then relaxed it for up to 12 steps, towards 0.12 eV/Å. Atoms tagged 0 stayed where the potentials put them, and those tagged 2 moved as one body. The undoped stacks' and crystalline oxides' values were calculated beforehand in the DFT code, with the same PAW files. A threshold shift is the vacuum step of a blank, which is the same stack with a layer of HfO₂, less this stack's.", "check_against_measurements": "This method missed its check: for six elements, differences between mean shifts were 0.32 V off, where 0.25 was allowed and predicting no change gives 0.44. That supports a large change's direction, and not its size. The other quantities are unchecked. No measured shift was compared for Be. No measured shift was compared for Ra.", "limits": "There is no silicon channel, gate metal or fixed charge, and the layer was put at the interface by hand. The potentials have no explicit long-range electrostatics. PET-MAD's energies favour large dipoles more than r²SCAN's do, so it probably exaggerates differences between layers. The slab's free faces can set its gap. The melt's height is fixed by an assumed volume for each oxide, which the added thickness mostly repeats.", "note": "This is one small glass. Its step scatters from glass to glass by 0.6 to 1.2 V, depending on the layer, so only the mean of many is a prediction. A state's shares are as the DFT code divides it among the atoms, and another division would give other shares.", "zero_of_the_shifts": "The blank only adds HfO₂ to HfO₂, which should shift nothing, yet its vacuum step lies 0.26 ± 0.05 V from that of the stack with no layer, for an unknown cause. So the zero of these shifts is unsure by about that much, and those from the blank were mostly more negative than the measured ones.", "threshold_shift_of_all_cells_V": {"mean": -0.628, "standard_error": 0.077, "cells": 128, "mean_from_the_stack_with_no_layer": -0.363}, "r2SCAN": {"vacuum_step_hafnia_less_silica_eV": -0.057, "slab_gap_eV": 3.937, "highest_filled_state_shares": {"O": 0.95, "Si": 0.0, "Hf": 0.05, "Be": 0.0, "Ra": 0.0}, "lowest_empty_state_shares": {"O": 0.62, "Si": 0.12, "Hf": 0.17, "Be": 0.02, "Ra": 0.07}, "threshold_shift_V": -1.358, "largest_force_left_eV_per_angstrom": 0.044, "dopants": {"Be": {"effective_coordination_number": 3.37, "oxygen_bond_angstrom": 1.617, "share_of_its_oxygens_on_Si": 0.46, "share_of_its_oxygens_on_Hf": 0.69}, "Ra": {"effective_coordination_number": 6.47, "oxygen_bond_angstrom": 2.801, "share_of_its_oxygens_on_Si": 0.23, "share_of_its_oxygens_on_Hf": 0.81}}, "Si_O_Si_bridges": 43, "oxygens_on_one_Si": 10, "O_O_bonds": 0}, "structure_from_the_learned_potentials": {"cell_angstrom": [10.5, 10.5, 29.0], "elements": "O O O O O Si Si O Si Si Si O Si Si O O O Si O Si Si O O Si Si Si O O O O O Si O O O O O O O O Si O O O Si O O O O O O O O Si O O O Si Si O Si Si Si O Si O Si O O O O O Hf O O O Hf O Hf O O O O O O O Hf O O O Hf Hf O O O O Hf O O O O O O Hf Hf O Hf O Hf O O Hf O O Hf Hf O O Hf O Hf O Hf O Hf O Hf O O Hf O Hf O O Hf O O O O O O O Hf Hf O O O O O Be Ra O O Ra O Ra Be Be Ra Be", "tags": "1010110000001111001011010011000100110011101000010101110010110100101101102112222212121122122122212121111111122221112221122112111222121212212112111111111111111111", "positions_angstrom": [[9.562, 7.413, 10.561], [6.463, 9.793, 5.28], [8.132, 5.967, 12.219], [7.145, 3.904, 5.661], [6.63, 3.896, 11.89], [9.426, 0.747, 9.082], [5.062, 9.721, 6.118], [4.737, 3.018, 6.204], [2.286, 0.317, 6.198], [1.471, 7.931, 7.467], [6.609, 5.971, 8.553], [3.157, 4.156, 7.934], [2.595, 7.079, 10.98], [9.508, 5.935, 11.332], [1.204, 8.073, 9.018], [4.654, 3.467, 13.525], [5.326, 6.929, 8.179], [5.747, 4.28, 6.396], [3.805, 8.003, 10.444], [3.699, 2.698, 7.394], [0.216, 8.496, 10.194], [4.862, 2.09, 11.283], [3.79, 0.089, 5.562], [5.673, 2.718, 12.514], [8.681, 3.822, 6.229], [6.807, 9.943, 8.547], [10.107, 9.99, 9.958], [4.932, 9.677, 12.146], [4.597, 8.189, 6.008], [6.177, 4.528, 7.946], [0.676, 4.201, 8.573], [3.849, 1.808, 10.071], [8.748, 3.639, 7.849], [8.982, 10.395, 5.341], [1.361, 8.204, 11.36], [6.66, 5.946, 10.135], [1.889, 9.407, 6.909], [8.011, 6.479, 7.832], [9.802, 2.172, 9.769], [7.802, 0.599, 9.14], [2.184, 4.282, 9.231], [4.516, 2.015, 8.613], [4.191, 0.174, 14.487], [9.978, 0.842, 7.557], [9.97, 1.032, 5.941], [5.452, 10.163, 7.657], [8.366, 7.775, 5.518], [2.009, 4.237, 13.716], [2.732, 6.909, 7.214], [2.598, 2.929, 10.137], [0.962, 0.732, 5.334], [3.226, 2.826, 15.567], [3.608, 0.174, 10.15], [3.403, 4.004, 14.459], [9.45, 2.54, 5.582], [2.49, 1.681, 7.071], [5.56, 6.173, 12.606], [7.912, 9.303, 5.859], [4.6, 9.428, 10.598], [6.069, 9.318, 9.871], [9.066, 6.73, 6.573], [6.643, 5.509, 11.667], [4.341, 6.862, 6.869], [4.889, 5.607, 5.964], [5.006, 9.479, 13.727], [9.337, 5.275, 5.891], [9.742, 3.672, 9.12], [6.575, 9.418, 14.223], [0.046, 7.358, 6.903], [2.334, 5.719, 10.047], [9.312, 4.732, 10.266], [7.828, 9.237, 7.493], [9.491, 9.424, 22.18], [9.382, 6.04, 19.969], [1.544, 5.552, 19.479], [0.104, 0.674, 21.901], [6.822, 7.673, 23.271], [5.671, 2.423, 23.71], [4.232, 2.422, 22.191], [2.863, 9.415, 23.653], [9.35, 9.522, 20.065], [0.419, 5.924, 23.716], [1.743, 7.638, 15.354], [5.672, 5.927, 23.71], [4.187, 1.225, 17.785], [9.166, 1.021, 17.783], [6.823, 4.174, 23.276], [2.862, 5.918, 23.664], [4.15, 5.839, 20.051], [0.104, 4.172, 21.904], [9.488, 2.424, 22.183], [5.427, 5.789, 18.194], [2.826, 0.672, 21.705], [5.351, 4.172, 21.894], [2.863, 2.414, 23.669], [1.464, 2.988, 19.205], [9.49, 5.924, 22.179], [6.996, 4.717, 17.462], [0.419, 2.421, 23.72], [4.56, 3.921, 18.2], [3.797, 9.358, 16.801], [6.518, 10.244, 16.648], [6.625, 1.932, 18.798], [7.248, 0.786, 15.041], [7.996, 3.033, 17.69], [8.602, 7.309, 15.021], [7.375, 8.362, 16.111], [5.353, 7.67, 21.885], [4.234, 5.92, 22.19], [2.829, 7.66, 21.705], [8.11, 2.427, 23.648], [2.714, 7.397, 19.546], [5.843, 7.146, 16.5], [9.696, 4.08, 17.765], [1.571, 7.669, 23.29], [1.57, 4.169, 23.296], [8.079, 4.174, 21.691], [1.266, 8.263, 18.677], [8.145, 0.614, 19.555], [8.079, 0.678, 21.691], [6.82, 0.674, 23.274], [9.297, 2.45, 20.029], [8.214, 7.734, 19.591], [8.11, 9.424, 23.641], [3.091, 4.063, 19.605], [3.533, 6.65, 17.738], [5.116, 10.004, 18.258], [2.827, 4.161, 21.712], [0.42, 9.421, 23.717], [4.236, 9.42, 22.182], [1.134, 0.573, 16.342], [1.572, 0.67, 23.292], [4.161, 2.411, 20.113], [0.107, 7.674, 21.896], [10.41, 4.189, 19.587], [5.671, 9.424, 23.704], [8.111, 5.927, 23.643], [9.066, 0.027, 15.291], [8.081, 7.671, 21.688], [6.814, 9.619, 19.326], [6.526, 6.847, 19.351], [5.349, 0.674, 21.889], [3.104, 0.894, 16.048], [3.579, 7.526, 15.927], [4.355, 8.014, 14.064], [2.843, 6.421, 12.46], [0.238, 5.786, 12.33], [3.932, 9.163, 19.699], [8.585, 8.086, 17.64], [1.63, 5.394, 12.86], [7.105, 5.07, 14.797], [7.629, 2.57, 15.831], [6.607, 1.698, 13.339], [0.006, 8.674, 13.822], [3.966, 5.556, 14.836], [1.427, 0.325, 19.339], [4.235, 6.512, 13.348], [10.023, 0.568, 16.499], [0.179, 6.543, 17.058], [5.002, 2.435, 18.742]]}, "structure_after_r2SCAN": {"cell_angstrom": [10.5, 10.5, 29.0], "elements": "O O O O O Si Si O Si Si Si O Si Si O O O Si O Si Si O O Si Si Si O O O O O Si O O O O O O O O Si O O O Si O O O O O O O O Si O O O Si Si O Si Si Si O Si O Si O O O O O Hf O O O Hf O Hf O O O O O O O Hf O O O Hf Hf O O O O Hf O O O O O O Hf Hf O Hf O Hf O O Hf O O Hf Hf O O Hf O Hf O Hf O Hf O Hf O O Hf O Hf O O Hf O O O O O O O Hf Hf O O O O O Be Ra O O Ra O Ra Be Be Ra Be", "tags": "1010110000001111001011010011000100110011101000010101110010110100101101102112222212121122122122212121111111122221112221122112111222121212212112111111111111111111", "positions_angstrom": [[9.561, 7.427, 10.539], [6.463, 9.793, 5.28], [8.14, 6.009, 12.227], [7.145, 3.904, 5.661], [6.629, 3.942, 11.946], [9.429, 0.753, 9.088], [5.062, 9.721, 6.118], [4.737, 3.018, 6.204], [2.286, 0.317, 6.198], [1.471, 7.931, 7.467], [6.609, 5.971, 8.553], [3.157, 4.156, 7.934], [2.594, 7.094, 11.012], [9.506, 5.962, 11.34], [1.201, 8.09, 9.01], [4.589, 3.517, 13.498], [5.326, 6.929, 8.179], [5.747, 4.28, 6.396], [3.8, 8.027, 10.462], [3.699, 2.698, 7.394], [0.227, 8.5, 10.203], [4.903, 2.13, 11.278], [3.79, 0.089, 5.562], [5.661, 2.766, 12.557], [8.681, 3.822, 6.229], [6.807, 9.943, 8.547], [10.112, 9.994, 9.938], [4.939, 9.694, 12.188], [4.597, 8.189, 6.008], [6.177, 4.528, 7.946], [0.676, 4.201, 8.573], [3.873, 1.828, 10.093], [8.748, 3.639, 7.849], [8.982, 10.395, 5.341], [1.358, 8.223, 11.369], [6.658, 5.928, 10.135], [1.889, 9.407, 6.909], [8.011, 6.479, 7.832], [9.801, 2.181, 9.768], [7.803, 0.606, 9.118], [2.188, 4.295, 9.241], [4.516, 2.015, 8.613], [3.971, 0.175, 14.482], [9.978, 0.842, 7.557], [9.97, 1.032, 5.941], [5.452, 10.163, 7.657], [8.366, 7.775, 5.518], [1.974, 4.261, 13.727], [2.732, 6.909, 7.214], [2.612, 2.941, 10.135], [0.962, 0.732, 5.334], [3.218, 2.869, 15.593], [3.625, 0.197, 10.18], [3.372, 4.041, 14.475], [9.45, 2.54, 5.582], [2.49, 1.681, 7.071], [5.55, 6.239, 12.611], [7.912, 9.303, 5.859], [4.605, 9.445, 10.647], [6.062, 9.336, 9.873], [9.066, 6.73, 6.573], [6.645, 5.554, 11.701], [4.341, 6.862, 6.869], [4.889, 5.607, 5.964], [4.915, 9.53, 13.793], [9.337, 5.275, 5.891], [9.74, 3.687, 9.132], [6.452, 9.533, 14.353], [0.046, 7.358, 6.903], [2.34, 5.739, 10.039], [9.311, 4.752, 10.265], [7.828, 9.237, 7.493], [9.353, 9.509, 22.318], [9.252, 6.14, 20.109], [1.43, 5.66, 19.63], [-0.034, 0.759, 22.039], [6.684, 7.758, 23.409], [5.533, 2.509, 23.848], [4.094, 2.507, 22.329], [2.725, 9.5, 23.791], [9.219, 9.6, 20.207], [0.281, 6.009, 23.854], [1.704, 7.665, 15.41], [5.534, 6.012, 23.848], [4.039, 1.305, 17.9], [9.087, 1.096, 17.899], [6.685, 4.26, 23.414], [2.724, 6.004, 23.802], [4.042, 5.916, 20.176], [-0.034, 4.257, 22.042], [9.35, 2.509, 22.321], [5.314, 5.863, 18.306], [2.688, 0.757, 21.843], [5.213, 4.257, 22.033], [2.725, 2.499, 23.807], [1.339, 3.105, 19.316], [9.352, 6.009, 22.317], [6.852, 4.76, 17.585], [0.281, 2.506, 23.858], [4.416, 3.992, 18.317], [3.766, 9.437, 16.863], [6.447, 10.352, 16.768], [6.488, 1.993, 18.913], [7.21, 0.873, 15.173], [7.889, 3.112, 17.833], [8.502, 7.41, 15.121], [7.279, 8.431, 16.224], [5.215, 7.755, 22.023], [4.096, 6.005, 22.328], [2.691, 7.745, 21.843], [7.972, 2.513, 23.786], [2.597, 7.485, 19.654], [5.762, 7.182, 16.586], [9.567, 4.194, 17.909], [1.433, 7.754, 23.428], [1.432, 4.254, 23.434], [7.941, 4.259, 21.829], [1.185, 8.373, 18.787], [8.049, 0.688, 19.68], [7.941, 0.763, 21.829], [6.682, 0.76, 23.412], [9.165, 2.544, 20.158], [8.078, 7.818, 19.725], [7.972, 9.51, 23.779], [2.969, 4.153, 19.739], [3.428, 6.74, 17.828], [5.005, 10.11, 18.384], [2.689, 4.247, 21.85], [0.282, 9.507, 23.856], [4.098, 9.505, 22.32], [1.066, 0.665, 16.432], [1.434, 0.755, 23.43], [4.038, 2.496, 20.248], [-0.031, 7.76, 22.034], [10.294, 4.29, 19.722], [5.533, 9.509, 23.842], [7.973, 6.013, 23.781], [9.018, 0.115, 15.394], [7.943, 7.757, 21.827], [6.7, 9.704, 19.454], [6.394, 6.929, 19.469], [5.211, 0.759, 22.027], [3.02, 0.946, 16.131], [3.513, 7.596, 16.009], [4.305, 8.042, 14.109], [2.853, 6.427, 12.471], [0.262, 5.812, 12.297], [3.824, 9.253, 19.808], [8.441, 8.16, 17.774], [1.633, 5.43, 12.876], [6.954, 5.107, 14.905], [7.565, 2.66, 15.956], [6.552, 1.76, 13.434], [-0.063, 8.764, 13.912], [3.959, 5.579, 14.851], [1.298, 0.459, 19.469], [4.227, 6.547, 13.405], [9.95, 0.668, 16.612], [0.039, 6.65, 17.178], [4.855, 2.513, 18.865]]}, "run_times": ["melt and quench of 2 cells with the learned potential PET-MAD, 64 runs (160 atoms): 2,158 to 6,108 s each on 4 vCPUs (AMD EPYC, Intel Xeon).", "r²SCAN relaxation, 128 runs (160 atoms): 242 to 1,417 s each on 16 vCPUs (AMD EPYC, Intel Xeon).", "HSE06 single point, 4 runs (160 atoms): 644 to 973 s each on 16 vCPUs (AMD EPYC, Intel Xeon)."]}